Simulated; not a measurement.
{"formula": "Sc5Pd4Ge6", "space_group": "Immm", "property": "orbital make-up of the electronic states", "method": {"name": "r²SCAN, with Löwdin's projections of the states", "program": "our DFT code", "known_error": "In our tests on 61 crystals, our DFT code and VASP agreed within 0.05 eV on a centre and 1 point on a share nine times in ten, but another choice of orbitals often changes a share by 10 to 60% of itself, and typically moves a centre by 0.1 eV, or by 0.3 for an early metal's d and 0.7 for a metal's p."}, "notes": ["Our DFT code projects the states on free atoms' orbitals, made orthogonal by Löwdin's method, and our own script averages over energy, so counts and shares are approximate.", "A shell's centre is the mean energy of the middle 80% of its filled states, over all its element's atoms, and its marks are the means around their 10% and 90% points. Its count includes its share of the bonds, so a formally empty shell has one too.", "Energies are from the Fermi level, and states are counted down to −12 eV, or −17 for Sc 3d, Ge 4s and Ge 4p. A shell may have gaps between its marks, so its centre is a mean and needn't be a level. Weight in a distant band can pull a mark far out, and the centre too.", "Densities of states are of both spins, and are converged to about 5%, except beside narrow peaks and in dips. Those at the Fermi level are averaged over about 0.1 eV, so beside a steep edge they take in its tail.", "The rest of the states lies in shells that aren't named, such as most elements' outer s, or in no orbital, as between the atoms. Most metals' empty p shells aren't projected on, so their neighbours' counts and shares take in part of that weight.", "The d shell of Sc is wide enough to take in part of the neighbours' states, so its weight in the filled states and at the Fermi level can be too high."], "values": {"filled_shells": {"Sc 3d": {"electrons_per_atom": 1.8, "centre_eV": -2.17, "lower_mark_eV": -6.5, "upper_mark_eV": -0.4}, "Pd 4d": {"electrons_per_atom": 9.3, "centre_eV": -3.73, "lower_mark_eV": -5.2, "upper_mark_eV": -2.0}, "Ge 4s": {"electrons_per_atom": 1.4, "centre_eV": -9.29, "lower_mark_eV": -11.1, "upper_mark_eV": -4.3}, "Ge 4p": {"electrons_per_atom": 3.1, "centre_eV": -3.38, "lower_mark_eV": -6.3, "upper_mark_eV": -0.9}}, "states_at_the_fermi_level_per_eV_per_atom": 0.26, "mean_states_per_eV_per_atom_in_ranges_from_the_fermi_level": {"−1.5 to 0 eV": 0.47, "−0.3 to 0 eV": 0.25, "0 to 0.3 eV": 0.24, "0 to 1.5 eV": 0.45}, "shares_at_the_fermi_level_percent": {"Sc 3d": 57, "Ge 4p": 23, "Pd 4d": 12, "Ge 4s": 1, "the rest": 7}, "states_at_the_fermi_level_per_eV_per_atom_of_its_element": {"Sc 3d": 0.44, "Pd 4d": 0.12, "Ge 4s": 0.007, "Ge 4p": 0.15}}, "structure": {"cell": {"a": 4.033, "b": 9.775, "c": 13.33}, "sites": [["Sc", "2a", 0, 0, 0], ["Sc", "4h", 0, 0.1695, 0.5], ["Sc", "4i", 0, 0, 0.269], ["Pd", "8l", 0, 0.2689, 0.1702], ["Ge", "4j", 0.5, 0, 0.4081], ["Ge", "8l", 0, 0.3744, 0.3588]], "relaxed_in": "r²SCAN", "starting_structure": "a calculated one, made by putting other elements into a structure from the Materials Project or the Crystallography Open Database and relaxing it with the learned potential PET-OMat"}, "ground_state": {"method": "r²SCAN", "program": "our DFT code", "energy_above_hull_meV_per_atom": 0, "magnetic_order": "none"}, "notes_on_the_results": {"notes": ["Within 1.5 eV of the Fermi level the density of states, per eV and atom and averaged over about 0.1 eV, is highest (0.85) at the upper end of that range. Within 1.5 eV of the Fermi level it is lowest (0.23) at +0.25 eV."]}, "run_times": {"this_property": ["Our DFT code, r²SCAN single point with density of states (15 atoms, 10×10×10 k-mesh, 18×18×18 k-mesh for the density of states): 2.7 min on 16 vCPUs (AMD EPYC)."]}}